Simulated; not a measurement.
{"formula": "C12H26S2", "space_group": "P-1", "property": "spin–orbit splittings at the band edges", "method": {"name": "r²SCAN with spin–orbit coupling", "program": "dft", "known_error": "In our tests on 11 semiconductors with no atom heavier than tellurium, r²SCAN's split-off energies were typically 5% under the measured ones (in Carrier and Wei, arXiv:cond-mat/0403409), while its gaps are usually too narrow, and its spin splittings have had only one test against measurement (Sakano et al., arXiv:1205.3005)."}, "notes": ["The bands, and so the gap, were made self-consistent with spin–orbit coupling, with no atom moved.", "The crystal has an inversion, which with time reversal keeps every level twofold, so no band's spins are split.", "Coordinates of k are in the reciprocal axes of the conventional cell.", "The remaining notes are on the crystal's structure and ground state.", "In a crystal of molecules, the gap in r²SCAN+rVV10 was typically 35 to 45% narrower than by G₀W₀ in our tests."], "values": {"r²SCAN_gap_without_the_coupling_eV": 4.71, "r²SCAN_gap_with_the_coupling_eV": 4.71, "valence_top_at": "zone-boundary point k = (0.5, 0.5, 0)", "conduction_bottom_at": "zone-boundary point k = (0, 0, 0.5)", "valence_spin_splitting_meV": 0, "valence_spin_splitting_coefficient_α_eV_Å": 0, "conduction_spin_splitting_meV": 0, "conduction_spin_splitting_coefficient_α_eV_Å": 0}, "structure": {"cell": {"a": 3.969, "b": 5.205, "c": 15.419, "alpha": 85.18, "beta": 87.43, "gamma": 87.89}, "sites": [["C", "2i", 0.0358, 0.4442, 0.2156], ["C", "2i", 0.0713, 0.3038, 0.7456], ["C", "2i", 0.1743, 0.4918, 0.1224], ["C", "2i", 0.2143, 0.3427, 0.6523], ["C", "2i", 0.3092, 0.09, 0.6129], ["C", "2i", 0.4538, 0.1265, 0.5197], ["H", "2i", 0.0177, 0.4191, 0.9203], ["H", "2i", 0.029, 0.452, 0.6118], ["H", "2i", 0.1464, 0.8209, 0.2522], ["H", "2i", 0.1782, 0.6837, 0.7827], ["H", "2i", 0.0689, 0.0705, 0.0805], ["H", "2i", 0.0866, 0.9704, 0.6149], ["H", "2i", 0.2283, 0.3414, 0.2553], ["H", "2i", 0.2586, 0.198, 0.7864], ["H", "2i", 0.2704, 0.2373, 0.479], ["H", "2i", 0.3836, 0.6235, 0.1186], ["H", "2i", 0.4361, 0.4631, 0.6501], ["H", "2i", 0.3227, 0.7549, 0.4823], ["H", "2i", 0.4931, -0.0198, 0.6538], ["S", "2i", 0.3527, 0.206, 0.0747]], "relaxed_in": "r²SCAN+rVV10", "starting_structure": "a measured one from the Crystallography Open Database"}, "ground_state": {"method": "r²SCAN+rVV10", "program": "dft", "energy_above_hull_meV_per_atom": 40, "magnetic_order": "none"}, "notes_on_the_results": {"notes": ["Without the coupling, neither edge is a threefold level that lies clear of the other bands, so no split-off energy is given.", "The remaining notes are on the crystal's structure and ground state.", "Its volume ends 11% smaller than in the measured structure from which it began. The calculation leaves out thermal and zero-point expansion."]}, "run_times": {"this_property": ["r²SCAN single point, 2 runs (40 atoms): 6 s (32 k-points) and 9 s (120 k-points) on 16 vCPUs (AMD EPYC).", "r²SCAN single point with band energies, 2 runs (40 atoms, 32 k-points): 9 s (bands at 52 k-points) and 12 s (bands at 107 k-points) on 16 vCPUs (AMD EPYC).", "r²SCAN+SOC single point with band energies (40 atoms, 32 k-points, with a search for the band edges over many further k-points): 14 s on 16 vCPUs (AMD EPYC).", "Together these used 13 vCPU-minutes."]}}